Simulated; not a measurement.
{"step": "BH2N(C(CH3)(NCH3))(CH3)* → BHN(C(CH3)(NCH3))(CH3)* + H*", "face": "Ru(10-11)", "about": "Part of a network of reactions for the thermal atomic layer deposition of Ru on itself. The slab was cut from the crystal at rev-vdW-DF2's lattice (a = 2.711, c = 4.276 Å), and is 6.5 Å thick, with its lowest 50% of atoms held. In rev-vdW-DF2 its surface energy is 10% above that of the lowest face that was tried, (0001). In rev-vdW-DF2's tests of this slab with Cl, CO and an adatom, a finer k-mesh than the energies' moved an energy of adsorption by up to 0.02 eV (1.0%), a wider cell (where the site was the same) by 0.008 eV (0.4%), and more held layers by 0.09 eV (4.8%), where the percentages are of those energies' mean size.", "method": "Plane-wave PAW DFT in our DFT code. rev-vdW-DF2 made the structures and vibrations, from starts that learned potentials proposed, and r²SCAN+rVV10, optB88-vdW and RPBE are single points on those structures. optB88-vdW is close kin to rev-vdW-DF2, so their agreement shows little, and RPBE has no dispersion, so it binds large fragments too weakly. A star marks what is adsorbed. Each fragment is alone in its cell on a clean face, where a film that grows is crowded and rough. Energies are electronic, with no zero-point energy unless they say so. The slab is Ru56, with its lowest 28 atoms held, in a cell of 0.93 nm² by 25 Å, with a dipole correction. Its k-mesh is 2×2 shifted for structures and 3×3 for energies, which are extrapolated from a Gaussian smearing of 0.2 eV. Each energy had a search for lower electronic states. rev-vdW-DF2's also tested for a magnet, and the other methods have spin only where it found one. Wavenumbers are with the slab held still, so by the reduced mass the stretch of a bond to one of its atoms is too low, by up to about half where that atom is much the lighter. Reactants and products are each at their lowest found, and apart, from runs that aren't among those timed here. Free molecules and solids were relaxed in rev-vdW-DF2 too, in cells and meshes of their own, and each method has one cutoff for them and the slab. Atoms count as bonded within 1.22 times the sum of their covalent radii plus 0.1 Å, and hollows of different stacking aren't told apart.", "search": "The learned potential PET-MAD began 18 scans and 40 guesses with the bonds half made, and refined the lowest, which it also tried at 24 other places. Another learned potential climbed from 32 copies of the lowest tops. DFT tried 4 of the lowest paths, and a lower one may exist. Moves between sites and conformers are taken to be faster than the step. One calculator jumped between all these structures, which is the likely cause of any warning on its trajectory's energy.", "known_errors": ["Against 15 barriers of small molecules on Ru, Rh, Ir and NiAl, derived from measurements (three are those of functionals that match molecular beams, one of them RPBE), the mean absolute error was 0.41 eV (46% of the mean size) in rev-vdW-DF2, 0.50 (55%) in r²SCAN+rVV10, 0.35 (39%) in optB88-vdW and 0.16 (18%) in RPBE. On average rev-vdW-DF2 put the 7 from the gas 0.56 eV (77%) too low, the 5 splittings on the surface 0.29 eV (31%) too low and the 3 recombinations 0.28 eV (22%) too high. In rev-vdW-DF2, 29 differences between them of over 0.2 eV (0.87 on average) were 58% off, and 86% had the right sign. So rev-vdW-DF2 missed our pass mark (0.2 eV and 25%, with differences under 50% off and 85% right in sign). RPBE met it. Trends between faces are barely tested. No measured case had a halogen, a precursor or a large ligand, or was on Mo or a silicide.", "A random 162 steps were searched again on PET-MAD alone, about three times as hard and from another seed. In rev-vdW-DF2 its top was over 0.1 eV lower (about 14% of a typical barrier) in 24, and that much higher in 11. Only 10 of the lower ones were converged saddles that lead to the products, and those were at most 0.5 eV lower.", "As a test of the program alone, VASP made r²SCAN+rVV10 single points on the same structures for 1099 steps of smaller fragments without spin. Its barriers differed from our DFT code's by a mean 0.004 eV (0.6% of their mean size), and by at most 0.03."], "outcome": "The top is a saddle that was converged on DFT's forces, with a negative curvature along its mode. DFT relaxations from its two sides gave the structures before and after it. Those could stop at 0.05 eV/Å, so either may be a shelf and no true minimum.", "top_above_the_reactants_eV": {"rev-vdW-DF2": 0.17, "r²SCAN+rVV10": 0.16, "optB88-vdW": 0.21, "RPBE": 0.17, "range": "0.05 eV, 28% of their mean size (0.05 eV without RPBE)"}, "top_above_the_free_molecule_eV": {"rev-vdW-DF2": -3.61, "r²SCAN+rVV10": -4.16, "optB88-vdW": -3.36, "RPBE": -1.47, "range": "2.69 eV, 85% of their mean size (0.80 eV without RPBE)", "signs": "agree"}, "reaction_energy_eV": {"rev-vdW-DF2": -0.34, "r²SCAN+rVV10": -0.41, "optB88-vdW": -0.28, "RPBE": -0.37, "range": "0.13 eV, 37% of their mean size (0.13 eV without RPBE)", "signs": "agree"}, "rates": {"about": "By transition-state theory, at kT/h over the highest in free energy of the top and the two sides, with no tunnelling, diffusion or count of equivalent paths. Where two fragments meet, a constant is per site, and is to be multiplied by both coverages. The adsorbate's atoms vibrate harmonically on a rigid slab, with imaginary modes and those under 50 cm⁻¹ raised to that, which understates the entropy of what is loosely bound.", "°C": [200, 300, 400], "forward": {"rev-vdW-DF2_zero_point_change_to_the_top_eV": -0.09, "rev-vdW-DF2_prefactor_over_the_top_at_300_°C_per_s": "9.5e+12", "log10_rate_constant_per_s": {"rev-vdW-DF2": [12.0, 12.3, 12.4], "r²SCAN+rVV10": [12.2, 12.4, 12.5], "optB88-vdW": [11.6, 11.9, 12.1], "RPBE": [12.1, 12.3, 12.5], "range": [0.6, 0.5, 0.4], "range_without_RPBE": [0.6, 0.5, 0.4]}}, "backward": {"rev-vdW-DF2_zero_point_change_to_the_top_eV": -0.01, "rev-vdW-DF2_prefactor_over_the_top_at_300_°C_per_s": "1.0e+13", "log10_rate_constant_per_s": {"rev-vdW-DF2": [7.6, 8.6, 9.3], "r²SCAN+rVV10": [7.1, 8.1, 8.9], "optB88-vdW": [7.9, 8.8, 9.5], "RPBE": [7.4, 8.4, 9.1], "range": [0.8, 0.7, 0.6], "range_without_RPBE": [0.8, 0.7, 0.6]}}, "from_the_gas": {"about": "Of an ideal gas that is trapped at every collision, and then either leaves or takes this step, on 15 sites a nm².", "collisions_per_site_and_s_at_10_Pa": [8200.0, 7400.0, 6800.0], "log10_chance_per_collision": {"rev-vdW-DF2": [0.0, 0.0, 0.0], "r²SCAN+rVV10": [0.0, 0.0, 0.0], "optB88-vdW": [0.0, 0.0, 0.0], "RPBE": [0.0, 0.0, 0.0], "range": [0.0, 0.0, 0.0], "range_without_RPBE": [0.0, 0.0, 0.0]}}}, "in_rev-vdW-DF2": {"apart": {"BH2N(C(CH3)(NCH3))(CH3)*": "B to 4 Ru; H to 1 Ru (×2); N to 1 Ru; C to 1 Ru; N to 2 Ru", "BHN(C(CH3)(NCH3))(CH3)*": "B to 4 Ru; H to 2 Ru; N to 1 Ru; C to 1 Ru; N to 2 Ru", "H*": "H to 3 Ru"}, "along_the_path": {"before": {"eV_against_the_top_on_the_structures_mesh": -0.19, "parting_B1–H2_Å": 1.31, "bonded": "B to 4 Ru; H to 1 Ru (×2); N to 1 Ru; C to 1 Ru; N to 2 Ru"}, "top": {"eV_against_the_top_on_the_structures_mesh": 0.0, "parting_B1–H2_Å": 1.83, "bonded": "B to 4 Ru; H to 1 Ru (×2); N to 1 Ru; C to 1 Ru; N to 2 Ru"}, "after": {"eV_against_the_top_on_the_structures_mesh": -0.47, "parting_B1–H2_Å": 3.46, "bonded": "B to 4 Ru; H to 3 Ru; H to 2 Ru; N to 1 Ru; C to 1 Ru; N to 2 Ru"}}, "at_the_top": {"bonds_to_the_slab_Å": {"B1–Ru(s)": [2.14, 2.17, 2.37, 2.48], "H2–Ru(s)": [1.66], "H3–Ru(s)": [1.93], "N4–Ru(s)": [2.14], "C9–Ru(s)": [2.12], "N14–Ru(s)": [2.11, 2.14]}, "own_bonds_Å": {"B1–H3": 1.36, "B1–N4": 1.52, "N4–C5": 1.48, "N4–C9": 1.47, "C9–C10": 1.51, "C9–N14": 1.42, "N14–C15": 1.47}, "bader_charge_e": -0.62, "bader_charges_e": {"B1": 0.93, "N4": -1.28, "C5": 0.29, "C9": 0.52, "C10": 0.03, "N14": -1.0, "C15": 0.31}, "work_function_eV": {"clean": 5.2, "with_it": 3.97}, "d_band_centre_of_the_bonded_atoms_when_clean_eV": -1.38, "largest_move_of_a_slab_atom_Å": 0.15, "wavenumbers_cm-1": "555i 123 129 139 153 168 207 223 243 250 281 321 352 403 418 473 504 528 545 608 693 715 825 913 959 1005 1034 1051 1072 1086 1100 1145 1179 1226 1348 1378 1386 1403 1411 1423 1425 1431 1437 1489 1775 2898 2904 2919 2967 2984 2993 2999 3033 3039", "structure_Å": "B1 0.00 0.00 1.10; H2 -1.53 0.81 1.70; H3 0.00 -1.35 1.31; N4 1.09 0.79 1.82; C5 0.79 1.86 2.79; H6 0.72 1.43 3.80; H7 -0.16 2.34 2.53; H8 1.59 2.62 2.76; C9 2.44 0.22 1.98; C10 2.56 -0.74 3.14; H11 1.75 -1.48 3.07; H12 3.51 -1.28 3.11; H13 2.47 -0.22 4.11; N14 3.47 1.15 1.70; C15 4.58 1.27 2.66; H16 5.39 1.87 2.21; H17 4.23 1.79 3.57; H18 5.01 0.29 2.94; Ru(s) 1.11 1.18 -0.29; Ru(s) 1.08 -1.59 -0.27; Ru(s) -1.55 1.13 0.07; Ru(s) -1.58 -1.60 0.06; Ru(s) 3.36 -0.25 0.13; Ru(s) 3.34 2.54 0.09"}}, "notes": ["No barrier was sought between the gas and its adsorbed state."], "run_times": ["a search for a fragment's poses with the learned potential PET-MAD (74 atoms): 560 s on 16 vCPUs (AMD EPYC).", "a search for a step's saddles with the learned potential PET-MAD (74 atoms): 377 s on 16 vCPUs (AMD EPYC).", "rev-vdW-DF2 search for a saddle and its ends in our DFT code, with the learned potential PET-MAD choosing the steps, 2 runs (74 atoms): 421 to 683 s each on 16 vCPUs (AMD EPYC, Intel Xeon).", "rev-vdW-DF2 relaxation of a slab in our DFT code (56 atoms): 27 s on 16 vCPUs (AMD EPYC).", "rev-vdW-DF2 single point on a slab in our DFT code, with a search for lower electronic states, 3 runs (56 to 74 atoms): 19 to 460 s each on 16 vCPUs (AMD EPYC, Intel Xeon).", "r²SCAN+rVV10 single point on a slab in our DFT code, with a search for lower electronic states, 2 runs (56 to 74 atoms): 107 to 293 s each on 16 vCPUs (AMD EPYC).", "optB88-vdW single point on a slab in our DFT code, with a search for lower electronic states, 2 runs (56 to 74 atoms): 62 to 68 s each on 16 vCPUs (AMD EPYC, Intel Xeon).", "RPBE single point on a slab in our DFT code, with a search for lower electronic states, 2 runs (56 to 74 atoms): 27 to 29 s each on 16 vCPUs (AMD EPYC).", "searches for saddles and their ends with a learned potential, and not DFT (74 atoms): 18 s on one shared H100.", "rev-vdW-DF2 force constants of an adsorbate by finite differences in our DFT code, 3 runs (74 atoms): 522 to 747 s each on 16 vCPUs (AMD EPYC, Intel Xeon)."]}